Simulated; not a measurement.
{"formula": "La2Ti2O7", "space_group": "P2_1", "property": "relaxed structure and ground state", "method": {"name": "RPBE", "program": "dft", "in_general": "The crystal is relaxed with density functional theory in a plane-wave PAW code, using RPBE, a GGA functional, with spin. DFT starts from a learned potential's guess (PET-MAD or PET-OMat) where that lies near the starting structure, and from the starting structure too where the guess goes far. A few collinear magnetic orders are tried wherever a moment survives, and the relaxation keeps the starting symmetry unless such an order lowers it. All this is at 0 K, for perfectly ordered crystals, without zero-point energy, spin–orbit coupling, a Hubbard U or long-range dispersion forces."}, "values": {"volume_Å3_per_atom": 13.59, "density_g_per_cm3": 5.39, "formation_energy_eV_per_atom": -3.158, "band_gap_eV": 3.07, "least_direct_gap_eV": 3.08, "magnetic_order": "none"}, "structure": {"cell": {"a": 7.787, "b": 5.736, "c": 13.528, "beta": 98.22}, "sites": [["La", "2a", 0.1492, -0.0272, 0.0757], ["La", "2a", 0.2285, 0.6086, 0.4096], ["La", "2a", 0.2809, 0.1161, 0.6187], ["La", "2a", 0.3492, 0.5, 0.8802], ["Ti", "2a", 0.0336, 0.5993, 0.6214], ["Ti", "2a", 0.0727, 0.0322, 0.8226], ["Ti", "2a", 0.4137, 0.5265, 0.1741], ["Ti", "2a", 0.4728, 0.1014, 0.378], ["O", "2a", 0.0447, 0.3586, 0.5229], ["O", "2a", 0.0259, 0.9193, 0.6834], ["O", "2a", 0.0845, 0.7759, 0.902], ["O", "2a", 0.1111, 0.4196, 0.7267], ["O", "2a", 0.1205, 0.2526, 0.9295], ["O", "2a", 0.1733, 0.6297, 0.1911], ["O", "2a", 0.2226, 0.0597, 0.3903], ["O", "2a", 0.2722, 0.6998, 0.59], ["O", "2a", 0.3265, 0.0434, 0.8057], ["O", "2a", 0.3859, 0.2549, 0.1112], ["O", "2a", 0.4049, 0.7438, 0.0646], ["O", "2a", 0.435, 0.4202, 0.3174], ["O", "2a", 0.4671, 0.3594, 0.5228], ["O", "2a", 0.4994, 0.9185, 0.2739]], "relaxed_in": "RPBE", "starting_structure": "a measured one from the Crystallography Open Database", "before_relaxation": {"space_group": "P2_1", "cell": {"a": 7.8, "b": 5.546, "c": 13.011, "beta": 98.6}, "sites": [["La", "2a", 0.1475, 0, 0.0836], ["La", "2a", 0.2259, 0.587, 0.4007], ["La", "2a", 0.2789, 0.0913, 0.6138], ["La", "2a", 0.3502, 0.5387, 0.8909], ["Ti", "2a", 0.032, 0.5783, 0.6191], ["Ti", "2a", 0.078, 0.0467, 0.8228], ["Ti", "2a", 0.4167, 0.5438, 0.1737], ["Ti", "2a", 0.4729, 0.0815, 0.38], ["O", "2a", 0.03, 0.3173, 0.516], ["O", "2a", 0.033, 0.8813, 0.687], ["O", "2a", 0.089, 0.7873, 0.909], ["O", "2a", 0.098, 0.3723, 0.726], ["O", "2a", 0.121, 0.2633, 0.932], ["O", "2a", 0.175, 0.6203, 0.2], ["O", "2a", 0.224, 0.0423, 0.391], ["O", "2a", 0.275, 0.6433, 0.59], ["O", "2a", 0.327, 0.0183, 0.812], ["O", "2a", 0.387, 0.2723, 0.102], ["O", "2a", 0.401, 0.7523, 0.06], ["O", "2a", 0.441, 0.3863, 0.311], ["O", "2a", 0.479, 0.3153, 0.52], ["O", "2a", 0.483, 0.8783, 0.271]]}}, "measured": ["Measured at an unlisted temperature: a = 7.800 Å, b = 5.546 Å, c = 13.011 Å and β = 98.60° (Gasperin, Acta Crystallographica B, 1975; COD 1001022). The relaxed volume is 7.5% larger. In the measured cell, the relaxed fractional coordinates put the farthest atom 0.32 Å from its measured place. One La atom's nearest neighbours in the measured crystal include O at 2.48 Å, and in the relaxed one those two lie 2.84 Å apart."], "notes_on_the_results": {"notes": ["Relaxed La₂Ti₂O₇: space group P2_1, 44 atoms in the primitive cell, 13.59 Å³ per atom, 5.39 g/cm³", "Neighbours: La1 has 7 O at 2.41 to 2.59 Å. La2 has 9 O at 2.43 to 2.93 Å [1 more O at 3.16 Å]. La3 has 9 O (8 at 2.42 to 2.73 and 1 at 3.08 Å) [3 more O at 3.28 to 3.37 Å]. La4 has 9 O (8 at 2.44 to 2.84 and 1 at 3.27 Å) [1 more O at 3.40 Å]. Ti1, Ti2 and Ti4 have 6 O (5 at 1.79 to 2.05 and 1 at 2.46 to 2.61 Å). Ti3 has 5 O at 1.77 to 2.02 Å [TiO₅ square pyramid; 1 more O at 2.66 Å]. O1 and O13 have 2 Ti (1 at 1.93 to 1.94 and 1 at 2.46 Å) and 3 La at 2.50 to 2.82 Å. O2, O8 and O12 have 2 Ti at 1.98 to 2.05 Å (131 to 139° apart) and 2 La at 2.42 to 2.55 Å. O3 and O5 have 1 Ti at 1.82 to 1.92 Å and 3 La at 2.44 to 2.65 Å. O4 has 2 Ti at 1.79 and 2.61 Å and 2 La at 2.62 and 2.73 Å. O6 has 2 Ti at 1.98 and 2.01 Å (144° apart) and 2 La at 2.50 and 2.93 Å. O7 has 2 Ti at 1.99 Å (164° apart) and 3 La (1 at 2.60, 1 at 3.08 and 1 at 3.16 Å). O9 has 2 Ti at 2.00 and 2.02 Å (165° apart) and 3 La (1 at 2.54, 1 at 2.80 and 1 at 3.27 Å). O10 and O14 have 1 Ti at 1.77 to 1.79 Å and 2 La at 2.45 to 2.71 Å. O11 has 1 Ti at 1.93 Å and 3 La (1 at 2.41, 1 at 2.44 and 1 at 2.84 Å). The shortest La–Ti distance is 3.38 Å, Ti–Ti 3.66 Å and La–La 3.87 Å.", "Formation energy: −3.158 eV per atom, from double hcp La (space group P6_3/mmc), hcp Ti (space group P6_3/mmc) and O₂ molecules.", "Magnetism: no moments survive from a start with parallel spins.", "Band gap (RPBE): 3.07 eV, indirect, from a point near k = (0, 0.19, 0) to Γ. At their nearest, the two edges' k-points lie 0.21 Å⁻¹ apart. The least direct gap is 3.08 eV, at Γ. Here k is in the reciprocal axes of the conventional cell."]}, "run_times": {"this_calculation": ["The learned potential PET-MAD, first guess at the structure, which DFT may not use (44 atoms): 22 s on 4 vCPUs (AMD EPYC).", "RPBE single point, 2 runs (44 atoms): 25 s (18 k-points, spin-polarised) and 32 s (80 k-points) on 16 vCPUs.", "RPBE relaxation (44 atoms, 18 k-points, 9 steps): 23 s on 16 vCPUs (AMD EPYC).", "RPBE single point with band energies, 3 runs (44 atoms, 18 k-points): from 25 s (bands at 12 k-points) to 61 s (bands at 89 k-points) on 16 vCPUs, summing to 2.0 min.", "Together these used 54 vCPU-minutes."]}}